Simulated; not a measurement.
{"formula": "Y6RhO12", "space_group": "R-3", "property": "lattice thermal conductivity", "of": {"temperature_K": 600}, "method": {"name": "the phonons' Boltzmann equation with three-phonon, four-phonon and isotope scattering but none by spins, and wave-like tunnelling between branches, on forces from r²SCAN", "program": "The DFT code, phono3py 4.13 and FourPhonon 1.3, with our own scripts for the force constants", "known_error": "In our test of r²SCAN near 300 K on 7 crystals with such strongly damped phonons, it was typically a factor of 1.4 from the measured value, and mostly too low. None of those was a metal or a magnet, or held hydrogen."}, "notes": ["The crystal is taken as perfectly ordered, and any mixing of its elements on one kind of site, as in a solid solution, would usually lower the conductivity, and greatly if their masses differ widely.", "The conductivity is a mean over directions, for the perfect lattice as it is at 0 K, whether or not that survives to this temperature.", "The force constants were fitted to the forces in 38 randomly displaced supercells, with Born charges found by perturbation theory with PBEsol+U, on the crystal as relaxed in that, with a U of 3.5 eV on Rh.", "The strongest bonds set the cubic forces' share, which says little of a loosely held atom.", "The carriers' medians are weighted by the heat that each mode carries, and that of the free path needn't be the product of the other two. These medians follow whichever modes still carry the heat, so more scattering can raise them.", "Branches are counted from the lowest at each wavevector.", "The phonons' mesh has 375 wavevectors, and a listed mode's share of the heat is that of all its equivalent wavevectors together. The modes nearest Γ also stand for the longer waves that the mesh misses, so their shares, and those of the lowest frequencies, depend on the mesh.", "Tunnelling between branches is in the conductivity, and is left out of the shares of the heat and of the medians.", "An element's sites are numbered in the order in which the structure lists them.", "The heat capacity and the diffusivity too are the vibrations' alone.", "Wavevectors q are in the reciprocal axes of the conventional cell.", "The remaining notes are on the crystal's structure and ground state.", "r²SCAN can choose the wrong magnetic order, or give one to a crystal that really has none."], "caution": "Some of these results are doubtful; see the notes after them.", "values": {"conductivity_W_per_m_K": 2.3, "conductivity_by_axis_W_per_m_K": {"a": 2.2, "b": 2.2, "c": 2.6}, "isotopically_pure_conductivity_W_per_m_K": 2.3, "conductivity_in_100_nm_grains_W_per_m_K": 2.0, "conductivity_by_axis_within_one_100_nm_grain_W_per_m_K": {"a": 1.9, "b": 1.9, "c": 2.2}, "frequency_below_which_heat_is_carried_in_100_nm_grains_cm-1": {"50%": 71, "90%": 267}, "percent_of_heat_by_the_lowest_three_branches_in_100_nm_grains": 73, "lattice_thermal_diffusivity_mm2_per_s": 0.81, "isochoric_heat_capacity_MJ_per_m3_K": 2.9, "heat_carriers": {"median_free_path_nm": 15, "median_speed_km_per_s": 3.3, "median_lifetime_ps": 4.0, "percent_of_heat_capacity_that_carries_half_the_heat": 0.44}, "frequency_below_which_heat_is_carried_cm-1": {"50%": 66, "90%": 202}, "percent_of_heat_by_frequency_cm-1": {"0 to 50": 33, "50 to 100": 44, "100 to 150": 9, "150 to 200": 3, "200 to 250": 2, "250 to 300": 1, "300 to 350": 1, "350 to 400": 1, "400 to 450": 2, "over 450": 4}, "percent_of_heat_by_branch": {"1": 19, "2": 36, "3": 23, "4": 2, "5": 1, "6": 1, "7 to 57": 18}, "modes_that_carry_the_most_heat": [{"branch": 2, "at": "q = (1/5, 0, 0)", "equivalent_wavevectors": 6, "frequency_cm-1": 30, "speed_km_per_s": 3.6, "lifetime_ps": 29, "percent_of_heat": 11.0}, {"branch": 3, "at": "q = (0, 1/5, 1/5)", "equivalent_wavevectors": 6, "frequency_cm-1": 71, "speed_km_per_s": 6.4, "lifetime_ps": 5.2, "percent_of_heat": 5.2}, {"branch": 3, "at": "q = (1/5, 0, 0)", "equivalent_wavevectors": 6, "frequency_cm-1": 52, "speed_km_per_s": 6.3, "lifetime_ps": 4.2, "percent_of_heat": 4.8}, {"branch": 3, "at": "q = (0, 0, 1/5)", "equivalent_wavevectors": 2, "frequency_cm-1": 48, "speed_km_per_s": 6.6, "lifetime_ps": 11, "percent_of_heat": 4.5}, {"branch": 3, "at": "q = (1/5, 0, 1/5)", "equivalent_wavevectors": 6, "frequency_cm-1": 69, "speed_km_per_s": 6.0, "lifetime_ps": 3.7, "percent_of_heat": 3.3}, {"branch": 1, "at": "q = (0, 0, 1/5)", "equivalent_wavevectors": 2, "frequency_cm-1": 26, "speed_km_per_s": 3.6, "lifetime_ps": 20, "percent_of_heat": 2.5}, {"branch": 2, "at": "q = (0, 0, 1/5)", "equivalent_wavevectors": 2, "frequency_cm-1": 26, "speed_km_per_s": 3.6, "lifetime_ps": 20, "percent_of_heat": 2.5}, {"branch": 1, "at": "q = (1/5, 0, 1/5)", "equivalent_wavevectors": 6, "frequency_cm-1": 38, "speed_km_per_s": 3.5, "lifetime_ps": 7.5, "percent_of_heat": 2.3}], "heat_capacity_weighted_anharmonic_linewidth_percent_of_frequency": 5.6, "cubic_forces_at_classical_thermal_displacements_percent_of_harmonic": 21, "four_phonon_percent_of_heat_carrying_phonons_scattering": 15, "tunnelling_percent_of_conductivity": 30}, "structure": {"cell": {"a": 9.731, "c": 9.332}, "sites": [["Y", "18f", 0.0438, 0.2559, 0.6445], ["Rh", "3a", 0, 0, 0], ["O", "18f", 0.0331, 0.2243, 0.4013], ["O", "18f", 0.0426, 0.1868, 0.8892]], "relaxed_in": "r²SCAN", "starting_structure": "a calculated one from the Alexandria database"}, "ground_state": {"method": "r²SCAN", "program": "dft", "energy_above_hull_meV_per_atom": 30, "magnetic_order": "antiferromagnetic"}, "notes_on_the_results": {"notes": ["The forces are those of the antiferromagnetic state that was calculated, at 0 K. Its spins then have less symmetry than the crystal, so the fit averages the force constants over their domains, and misses the harmonic forces by 0.4%. Heat that the spins carry is left out, and so is their scattering of phonons. That scattering would lower the lattice's part, above all where the spins are disordered. In our test at 300 K, MnF₂, MnO and MnTe, and NiO and Fe₂O₃ with a U, came out at 0.7 to 1.4 times their measured conductivities, but Cr₂O₃ at 3.4 times.", "The conductivity would be 13% higher without four-phonon scattering, and unchanged in the relaxation-time approximation.", "Our own correction for the longest sound waves, which phono3py's mesh samples poorly, gives 12% of the conductivity.", "The grains' walls are taken to scatter every phonon. The conductivity in grains includes 0.71 W/(m K) of tunnelling, which was calculated again with the walls' scattering added to the modes' widths. The values by axis within one grain include tunnelling.", "Tunnelling isn't calculated again for the mean values without four-phonon scattering and with one isotope of each element, but is held at 0.71 W/(m K).", "By the fitted force constants, the lowest optical mode at Γ is 113 cm⁻¹, with 87% of its kinetic energy on Y and 13% on O; and the lowest mode of the waves that double the cell, at q = (0, 1/2, 1), is 70 cm⁻¹, with 76% of its kinetic energy on Y and 24% on O (14% on O2). A mode can be low because its atoms are heavy, so these shares needn't show which atom is held most loosely.", "At 600 K its phonons are strongly damped. Heat then also shifts their frequencies, which is left out, and can change the value by a third or more.", "A separate calculation of its harmonic spectrum, by frozen waves, found no imaginary mode at its own wavevectors.", "The remaining notes are on the crystal's structure and ground state.", "Without a U, the gap in r²SCAN of a compound with moments on an open d shell can be several times too narrow.", "The ground state leaves out spin–orbit coupling, which is strong on Rh, and can change or remove the moments, and with them the order and any gap."]}, "run_times": {"this_property": ["Drawing of randomly displaced supercells: 4 s on 4 vCPUs (AMD EPYC).", "r²SCAN single point, 42 runs (spin-polarised): from 48 s (114 atoms, 6 k-points) to 6.1 min (190 atoms, 2×2×2 k-mesh) on 16 vCPUs, summing to 73 min.", "PBEsol+U single point, 8 runs (38 atoms, spin-polarised): from 15 s (24 k-points) to 41 s (96 k-points) on 16 vCPUs, summing to 3.0 min.", "PBEsol+U search for the lowest filling of the orbitals (38 atoms, 9 k-points, spin-polarised, light settings): 17 s on 4 vCPUs (AMD EPYC).", "PBEsol+U relaxation (38 atoms, 40 k-points, spin-polarised, 5 steps): 43 s on 16 vCPUs (AMD EPYC).", "PBEsol+U single point with band energies, 3 runs (38 atoms, 100 k-points, spin-polarised): from 42 s (bands at 30 k-points) to 1.9 min (bands at 171 k-points) on 16 vCPUs (AMD EPYC), summing to 4.2 min.", "PBEsol+U DFPT permittivity and Born charges with their ground state (38 atoms, 100 k-points, further k-points of its own for the field's response, spin-polarised): 8.3 min on 16 vCPUs (AMD EPYC).", "phono3py and FourPhonon, phonon Boltzmann transport with three-phonon scattering and randomly sampled four-phonon processes, after a fit of force constants to given forces (19 atoms, 375 three-phonon q-points): 3.5 min on 16 vCPUs (AMD EPYC).", "Together these used 25 vCPU-hours."]}}